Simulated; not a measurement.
{"formula": "CaLaFe2O6", "space_group": "P2_1/m", "property": "plasma frequency and Fermi velocity", "method": {"name": "r²SCAN+U (U = 2.5 eV on Fe)", "program": "The DFT code and BoltzTraP2 26.3.1", "known_error": "In our tests on 28 metals, its plasma frequencies missed the measured ones by 13% in the median and were mostly too high, most of all in the magnets Fe and FeSn, at 1.7 and 2.6 times the measured."}, "notes": ["BoltzTraP2 interpolated the bands from 9794 irreducible k-points. The sums over the Fermi surface are at 300 K, without spin–orbit coupling. The plasma frequency is Drude's, unscreened. All electrons are taken to have one mean free path λ, which isn't calculated. Correlations that make electrons heavier are left out.", "These figures depend on the U, and this method can leave a real Mott insulator metallic.", "These are the figures of the magnetic order that is given, and can change much with that order.", "The remaining notes are on the crystal's structure and ground state.", "r²SCAN+U can choose the wrong magnetic order, or give one to a crystal that really has none."], "caution": "Some of these results are doubtful; see the notes after them.", "structure": {"cell": {"a": 5.468, "b": 7.714, "c": 5.47, "beta": 90.18}, "sites": [["Ca", "2e", 0.0114, 0.25, 0.467], ["La", "2e", 0.4972, 0.25, 0.9742], ["Fe", "2a", 0, 0, 0], ["Fe", "2d", 0.5, 0, 0.5], ["O", "2e", 0.5767, 0.25, 0.4962], ["O", "2e", 0.938, 0.25, 0.0274], ["O", "4f", 0.2268, 0.0448, 0.7169], ["O", "4f", 0.2863, 0.0288, 0.2187]], "relaxed_in": "r²SCAN+U (U = 2.5 eV on Fe)", "starting_structure": "a calculated one from the Open Quantum Materials Database"}, "values": {"plasma_frequency_eV": 0.85, "rms_fermi_velocity_1e5_m_per_s": 2.54, "resistivity_times_mean_free_path_1e-16_ohm_m2": 184, "lowest_plasma_frequency_eV": 0.29, "highest_plasma_frequency_eV": 1.19, "resistivity_times_mean_free_path_along_best_axis_1e-16_ohm_m2": 102, "resistivity_times_mean_free_path_along_worst_axis_1e-16_ohm_m2": null, "spin_polarisation_of_current_percent": 100}, "ground_state": {"method": "r²SCAN+U", "program": "dft", "energy_above_hull_meV_per_atom": 8, "magnetic_order": "ferrimagnetic"}, "notes_on_the_results": {"notes": ["The plasma frequency is 1.19 eV at 10° from [101], 0.83 at 10° from [10−1] and 0.29 along b, with a root mean square of 0.85.", "The resistivity times λ is 102 × 10⁻¹⁶ Ω m² at 4° from [101], 174 at 4° from [10−1] and 1300 along b, with a harmonic mean of 184. A product of over 999 isn't given as a value, since it is only rough, and the k-mesh's noise can make it far too low.", "The mean plasma frequency is 0.85 eV for the majority spin and 0.03 eV for the minority spin, which add in squares. In these sums the two spins have 0.05 and 0.00 states per eV and atom. With one relaxation time, the current's spin polarisation is 100%, in favour of the majority spin.", "In this method it has few carriers, whose number rests on a slight overlap of the bands, so these figures are only rough.", "The remaining notes are on the crystal's structure and ground state.", "In its magnetic order, a distortion strains the crystal by up to 0.3% and shifts atoms by up to 0.07 Å, which is averaged out in the structure that is given.", "The crystal comes out as a metal with its U, which suits insulators: a U favours moments, and an order of charges or orbitals that would open a gap can be missed."]}, "run_times": {"this_property": ["r²SCAN+U single point with band energies, 36 runs (20 atoms, 392 k-points, spin-polarised): from 48 s (bands at 397 k-points) to 4.0 min (bands at 491 k-points) on 16 vCPUs, summing to 57 min.", "BoltzTraP2, band interpolation and Boltzmann transport, 3 runs (20 atoms, 7 bands): from 2 s (169 irreducible k-points) to 6 s (1,190 irreducible k-points) on 4 vCPUs (Intel Xeon), summing to 10 s.", "BoltzTraP2, band interpolation and Boltzmann transport, 2 runs (20 atoms, 7 bands): 23 s (3,434 irreducible k-points) and 3.3 min (9,794 irreducible k-points) on 32 vCPUs (Intel Xeon).", "Together these used 17 vCPU-hours."]}}